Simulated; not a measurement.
{"formula": "Mg4IrIn3", "space_group": "P4/mmm", "property": "electric field gradients and quadrupole couplings", "method": {"name": "r²SCAN", "program": "dft", "known_error": "These runs use's own PAW data, which differ from the ground state's."}, "notes": ["The gradients are for atoms at rest. Vzz is the tensor's principal value of largest size. A coupling is the size of eQVzz/h, for the isotope's tabulated quadrupole moment Q (Stone, IAEA, INDC(NDS)-0833, 2021). A site's number counts its element's sites in the structure's order.", "Spin–orbit coupling is left out, which can move the gradients at and beside Ir and In. In our tests it moved some heavy elements' by next to nothing, and Bi's in Bi₂Se₃ by over half."], "caution": "Some of these results are doubtful; see the notes after them.", "values": {"sites": {"Mg1": {"Vzz_1e21_V_per_m2": 0.99, "asymmetry": 0.0, "isotope": "25Mg", "quadrupole_coupling_size_MHz": 4.76, "highest_NQR_line_MHz": 1.43}, "Mg2": {"Vzz_1e21_V_per_m2": 0.28, "asymmetry": 0.0, "isotope": "25Mg", "quadrupole_coupling_size_MHz": 1.34, "highest_NQR_line_MHz": 0.403}, "Ir": {"Vzz_1e21_V_per_m2": 21.3, "asymmetry": 0.0, "Vzz_axis": "along c", "isotope": "191Ir", "quadrupole_coupling_size_MHz": 419, "highest_NQR_line_MHz": 210}, "In1": {"Vzz_1e21_V_per_m2": -3.13, "asymmetry": 0.0, "isotope": "115In", "quadrupole_coupling_size_MHz": 58.5, "highest_NQR_line_MHz": 9.75}, "In2": {"Vzz_1e21_V_per_m2": -1.21, "asymmetry": 0.0, "isotope": "115In", "quadrupole_coupling_size_MHz": 22.5, "highest_NQR_line_MHz": 3.76}}}, "structure": {"cell": {"a": 3.174, "c": 16.33}, "sites": [["Mg", "2g", 0, 0, 0.0891], ["Mg", "2g", 0, 0, 0.3627], ["Ir", "1c", 0.5, 0.5, 0], ["In", "1d", 0.5, 0.5, 0.5], ["In", "2h", 0.5, 0.5, 0.2276]], "relaxed_in": "r²SCAN", "starting_structure": "a calculated one from the Alexandria database"}, "ground_state": {"method": "r²SCAN", "program": "dft", "energy_above_hull_meV_per_atom": 46, "magnetic_order": "none"}, "notes_on_the_results": {"notes": ["By Löwdin's projections in the DFT code, Ir's d orbitals hold 8.66 electrons, and dxy + dx²−y² − (dxz + dyz)/2 − dz² is −0.10, with z along the axis of Vzz. These counts move charge from anions to cations, so they compare only between sites with like neighbours, and to about 0.03 electron. A positive imbalance makes Vzz more positive, but uneven p orbitals, which aren't counted, often outweigh it.", "The gradient at Ir is less sure than the known error says.", "At Mg1, Mg2, In1 and In2, a coarser mesh of k-points may change the gradient by up to a quarter, or by 0.04 × 10²¹ V/m² where it is small."]}, "run_times": {"this_property": ["r²SCAN single point with electric field gradients (8 atoms, 2,400 k-points): 87 s on 4 vCPUs (Intel Xeon).", "r²SCAN single point with electric field gradients on a coarser k-mesh as a check (8 atoms, 1,176 k-points): 40 s on 4 vCPUs (Intel Xeon).", "r²SCAN single point (8 atoms, 512 k-points): 18 s on 4 vCPUs (AMD EPYC).", "Together these used 9.7 vCPU-minutes."]}}